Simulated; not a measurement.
{"formula": "LaAc3N4", "space_group": "Cmmm", "property": "Bader charges", "method": {"name": "r²SCAN, with Bader's analysis of the density", "program": "our DFT code", "known_error": "In our tests on over 100 crystals, our DFT code's and VASP's mean charges of an element differed by 0.01 e in the median, and by about 0.3 e at most, in perchlorates, where our DFT code's match a calculation with all the electrons."}, "notes": ["A Bader charge is not an oxidation state: in a salt it's usually smaller, and in an alloy it also counts how the atoms share the space.", "Our own script averages the atoms' charges, and gives any maximum of the density on a bond between two like atoms of a non-metal or metalloid to those atoms.", "Electrons between the atoms, as in an electride, count as an atom's unless the density has a maximum there.", "The values leave out spin–orbit coupling."], "caution": "The crystal's structure or ground state is in some doubt; see the notes after the results.", "structure": {"cell": {"a": 7.75, "b": 10.954, "c": 3.874}, "sites": [["La", "2a", 0, 0, 0], ["Ac", "2b", 0.5, 0, 0], ["Ac", "4f", 0.25, 0.25, 0.5], ["N", "4h", 0.2448, 0, 0.5], ["N", "4i", 0, 0.2467, 0]], "relaxed_in": "r²SCAN", "starting_structure": "a calculated one from the Alexandria database"}, "values": {"mean_charges_e": {"La": 1.83, "Ac": 1.93, "N": -1.9}, "mean_basin_volumes_Å3": {"La": 20.8, "Ac": 23.3, "N": 18.4}}, "ground_state": {"method": "r²SCAN", "program": "our DFT code", "energy_above_hull_meV_per_atom": 19, "magnetic_order": "none"}, "notes_on_the_results": {"notes": ["The remaining notes are on the crystal's structure and ground state.", "The ground state's bands, in r²SCAN, touch or overlap only slightly, and that functional can close a real gap.", "Spin–orbit coupling takes the ground state's density of states at the Fermi level from 0.03 to 0.07 per eV per atom."]}, "run_times": {"this_property": ["Our DFT code, r²SCAN single point with Bader charges (8 atoms, 600 k-points): 34 s on 4 vCPUs (Intel Xeon)."]}}